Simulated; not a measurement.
{"formula": "HgZnPdF6", "space_group": "P-31c", "property": "altermagnetism and spin splitting", "method": {"name": "r²SCAN", "program": "dft", "known_error": "Its classing of a given order agreed with a second analysis for all 137 antiferromagnets in our tests, so it is as sure as the calculated order and structure."}, "notes": ["These values belong to the calculated collinear order, which may well not be the real one, and another order would have others.", "The values leave out spin–orbit coupling.", "The remaining notes are on the crystal's structure and ground state.", "r²SCAN can choose the wrong magnetic order, or give one to a crystal that really has none."], "caution": "The crystal's structure or ground state is in some doubt; see the notes after the results.", "values": {"is_altermagnet": false, "largest_spin_moment_within_a_sphere_μB": 1.41}, "structure": {"cell": {"a": 5.497, "c": 9.576}, "sites": [["Hg", "2b", 0, 0, 0], ["Zn", "2c", "1/3", "2/3", 0.25], ["Pd", "2d", "2/3", "1/3", 0.25], ["F", "12i", 0.02, 0.36, 0.1349]], "relaxed_in": "r²SCAN", "starting_structure": "a calculated one from the Alexandria database"}, "ground_state": {"method": "r²SCAN", "program": "dft", "energy_above_hull_meV_per_atom": 38, "magnetic_order": "antiferromagnetic"}, "notes_on_the_results": {"notes": ["In the calculated order, spins are parallel out to 5.50 Å, and opposed in all of the Pd–Pd pairs at 5.74 Å and in all at 7.95 Å. The real crystal's pattern can be another.", "It isn't an altermagnet, since an inversion takes one spin's atoms to the other's, which makes the two spins' bands the same at every k-point. None of the orders that were searched is one.", "The remaining notes are on the crystal's structure and ground state.", "Without a U, the gap in r²SCAN of a compound with moments on an open d shell can be several times too narrow."]}}